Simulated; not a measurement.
{"formula": "DyMoO4Cl", "space_group": "C2/m", "property": "point defect", "of": {"defect": "O vacancy", "site": ["O", "4i", 0.4584, 0, 0.2007]}, "method": {"name": "DD-RSH-CAM supercell at one k-point, with the atoms held where r²SCAN left them after a search in PBEsol, and corrected for its size", "program": "VASP 6.6.1, with our DFT code for the band gap and the permittivities, and pydefect 0.10.1 for the correction", "known_error": "Seven anion vacancies' levels were 0.2 eV from measured ones on average."}, "notes": ["Only the nearest neighbours are listed, so longer bonds may be left out.", "The remaining notes are on the crystal's structure and ground state.", "Dy is calculated as trivalent, with its 4f electrons held in the core, so their moment and levels are left out. Its PAW file is pslibrary's, regenerated with an added f projector that was set by agreement with VASP.", "The gap in r²SCAN is usually too narrow, but the 4f levels that are left out, above all Pr's and Tb's, can really lie inside a wide gap, and make the real one narrower still."], "caution": "Some of these results are doubtful; see the notes after them.", "structure": {"cell": {"a": 10.223, "b": 7.224, "c": 6.82, "beta": 107.25}, "sites": [["Dy", "4i", 0.2229, 0, 0.1105], ["Mo", "4i", 0.3625, 0, 0.7315], ["O", "4i", 0.2953, 0, 0.4654], ["O", "4i", 0.4584, 0, 0.2007], ["O", "8j", 0.1997, 0.3106, 0.1529], ["Cl", "4i", 0.0092, 0, 0.7636]], "relaxed_in": "r²SCAN", "starting_structure": "a calculated one from the Materials Project"}, "values": {"host_band_gap_eV": 5.23, "stable_charges": [2, 1, 0], "further_charges_may_be_stable": true, "transition_levels": [{"charges": "+2/+1", "above_valence_band_eV": 2.7, "below_conduction_band_eV": 2.53}, {"charges": "+1/0", "above_valence_band_eV": 4.38, "below_conduction_band_eV": 0.85}]}, "ground_state": {"method": "r²SCAN", "program": "our DFT code", "energy_above_hull_meV_per_atom": 0, "magnetic_order_without_4f_moments": "none"}, "notes_on_the_results": {"notes": ["Charges from +2 to 0 were calculated, in a supercell of 56 atoms whose images lie 9.9 Å apart. There, at one mean-value k-point, away from Γ, VASP relaxed eight defect structures with PBEsol, and then, with r²SCAN, the best at each charge that the defect held. A relaxation stops, often at its first step in the second functional, once it is predicted to gain under 4 meV more in the first or 8 meV in the second, and that gain is counted. One that runs out of steps may have up to 50 meV left. The size correction (after Kumagai and Oba) uses a static permittivity of 8.2 to 9.9 by axis. Of three sites it is on the one that is lowest at a charge of +2, by 0.12 and 0.76 eV in PBEsol. Its other charges were started only there, and on another site its levels may differ.", "VASP then ran DD-RSH-CAM on three of the defect's structures and on the perfect cell, with the atoms held. Those are the states that were stable in r²SCAN or might become so, and the hybrid hasn't tested any other charge. The valence-band top is the perfect cell's highest level, moved by r²SCAN's step from its k-point to the true top, and the gap of 5.2 eV is DD-RSH-CAM's by our DFT code. The 4f electrons of Dy are held in the core, so any band edge, level or trapping that they would bring is left out. DD-RSH-CAM's share of exact exchange falls from 100% at short range to 28% at long range, which is the inverse of the crystal's electronic permittivity, and is half way between at 0.4 Å. Where a band edge is made of d levels whose shell isn't full, DD-RSH-CAM's gap can be far too wide: by 1 to 3 eV in the monoxides from MnO to NiO (Liu et al., 2020, J. Phys.: Condens. Matter 32, 015502). In our tests it is 0.7 eV too wide in TiO₂, whose shell is empty, and in LiCoO₂, whose cobalt has no moment, it is 6.5 eV where HSE06 gives 4.2.", "As the Fermi level rises through the gap, the defect's charge goes from +2 to +1, then 0. (+2/+1) lies 2.70 eV above the valence-band top and 2.53 eV below the conduction-band bottom. (+1/0) lies 4.38 eV above the valence-band top and 0.85 eV below the conduction-band bottom. No negative state was found to be stable in the gap.", "Counting from the valence-band top, the study from r²SCAN's energies, in HSE06's gap of 3.8 eV, has (+2/+1) at 2.40 eV; (+1/0) at 3.15 eV. That puts (+2/+1) 1.40 eV and (+1/0) 0.65 eV below HSE06's conduction-band bottom.", "At a charge of +2, one Cl atom nearby moves 2.0 Å towards the site, and then has 1 Mo at 2.45 Å, 2 O at 2.88 Å and 1 Dy at 2.96 Å, while one other Cl atom moves 2.0 Å towards the site. At a charge of +1, with one unpaired electron and 82% of the atoms' spin on one Mo, one Cl atom nearby moves 1.9 Å towards the site, and then has 1 Mo at 2.45 Å, 2 O at 2.89 to 2.93 Å and 1 Dy at 2.97 Å, while one other Cl atom moves 1.9 Å towards the site. At a charge of 0, its nearest Mo (at first 1.75 Å away) moves about 0.1 Å outwards.", "At a charge of +2, DD-RSH-CAM leaves a force of 1.7 eV/Å, net of any in the perfect cell, on an atom, so that state might gain up to some tenths of an eV by relaxing.", "No run was made at a negative charge, since the search stops where PBEsol shows no level of the defect's own for more electrons, so such a state isn't ruled out.", "The study in r²SCAN has these doubts, which the hybrid hasn't tested. With the Fermi level at the conduction-band bottom, Cl on O's site and a distant vacancy of Cl together cost 0.6 eV less, so there this vacancy may turn into such a pair."]}, "run_times": {"this_property": ["Our DFT code, r²SCAN DFPT permittivity and Born charges with their ground state (14 atoms, 48 k-points): 77 s on 16 vCPUs (AMD EPYC).", "Our DFT code, RPA@r²SCAN dielectric matrix at one q-point with its ground state (14 atoms, 4 k-points, 1,003 empty bands, 150 eV screening cutoff): 14 s on 16 vCPUs (AMD EPYC).", "Our DFT code, DD-RSH-CAM single point (14 atoms, 48 k-points): 39 s on 16 vCPUs (AMD EPYC).", "Our DFT code, DD-RSH-CAM's screened stand-in single point with band energies (14 atoms, 48 k-points, bands at 5 k-points): 86 s on 16 vCPUs (AMD EPYC).", "Our DFT code, r²SCAN single point (14 atoms, 48 k-points): 18 s on 4 vCPUs (Intel Xeon).", "Our DFT code, HSE06 single point with band energies (14 atoms, 48 k-points, bands at 5 k-points): 2.0 min on 16 vCPUs (Intel Xeon).", "Our DFT code, r²SCAN single point with band energies (14 atoms, 84 k-points, bands at 4 k-points): 22 s on 4 vCPUs (Intel Xeon).", "Our DFT code, r²SCAN DFPT Γ-point phonons, permittivity and Born charges with their ground state (14 atoms, 48 k-points): 9.4 min on 16 vCPUs (Intel Xeon).", "pydefect, finite-size charge corrections, 10 runs: 2 to 3 s each on 4 vCPUs, summing to 26 s.", "Its runs, timed or not, include those on the perfect crystal, and the semilocal search for the defect's structures."]}}